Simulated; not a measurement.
{"formula": "CaLa2PtO6", "space_group": "P2_1/c", "property": "lattice thermal conductivity", "of": {"temperature_K": 600}, "method": {"name": "the phonons' Boltzmann equation with three-phonon, four-phonon and isotope scattering, and wave-like tunnelling between branches, on forces from r²SCAN", "program": "The DFT code, phono3py 4.13 and FourPhonon 1.3, with our own scripts for the force constants", "known_error": "In our test of r²SCAN near 300 K on 7 crystals with such strongly damped phonons, it was typically a factor of 1.4 from the measured value, and mostly too low."}, "notes": ["The crystal is taken as perfectly ordered, and any mixing of its elements on one kind of site, as in a solid solution, would usually lower the conductivity, and greatly if their masses differ widely.", "The conductivity is a mean over directions, for the perfect lattice as it is at 0 K, whether or not that survives to this temperature.", "The force constants were fitted to the forces in 70 randomly displaced supercells, with Born charges found by perturbation theory with r²SCAN.", "The strongest bonds set the cubic forces' share, which says little of a loosely held atom.", "The carriers' medians are weighted by the heat that each mode carries, and that of the free path needn't be the product of the other two. These medians follow whichever modes still carry the heat, so more scattering can raise them.", "Branches are counted from the lowest at each wavevector.", "The phonons' mesh has 315 wavevectors, and a listed mode's share of the heat is that of all its equivalent wavevectors together. The modes nearest Γ also stand for the longer waves that the mesh misses, so their shares, and those of the lowest frequencies, depend on the mesh. The four-phonon rates are sampled at random, so the lifetime and share of a mode that is scattered mostly that way can be far off.", "Tunnelling between branches is in the conductivity, and is left out of the shares of the heat and of the medians.", "Wavevectors q are in the reciprocal axes of the conventional cell.", "The values leave out spin–orbit coupling.", "The remaining notes are on the crystal's structure and ground state.", "In our tests on compounds of Rh, Ir, Pd, Pt or Au with oxygen or a halogen, the gap in r²SCAN was typically 30 to 50% narrower than HSE06's, which may itself be too wide."], "caution": "Some of these results are doubtful; see the notes after them.", "values": {"conductivity_W_per_m_K": 1.8, "conductivity_by_axis_W_per_m_K": {"a": 1.9, "b": 1.8, "c": 1.9}, "isotopically_pure_conductivity_W_per_m_K": 1.8, "conductivity_in_100_nm_grains_W_per_m_K": 1.6, "conductivity_by_axis_within_one_100_nm_grain_W_per_m_K": {"a": 1.6, "b": 1.5, "c": 1.6}, "frequency_below_which_heat_is_carried_in_100_nm_grains_cm-1": {"50%": 58, "90%": 162}, "percent_of_heat_by_the_lowest_three_branches_in_100_nm_grains": 70, "lattice_thermal_diffusivity_mm2_per_s": 0.65, "isochoric_heat_capacity_MJ_per_m3_K": 2.83, "heat_carriers": {"median_free_path_nm": 14, "median_speed_km_per_s": 2.7, "median_lifetime_ps": 4.5, "percent_of_heat_capacity_that_carries_half_the_heat": 0.48}, "frequency_below_which_heat_is_carried_cm-1": {"50%": 49, "90%": 147}, "percent_of_heat_by_frequency_cm-1": {"0 to 50": 52, "50 to 100": 31, "100 to 150": 8, "150 to 200": 3, "200 to 250": 1, "250 to 300": 1, "over 300": 5}, "percent_of_heat_by_branch": {"1": 25, "2": 25, "3": 24, "4": 4, "5": 2, "6": 1, "7 to 60": 18}, "modes_that_carry_the_most_heat": [{"branch": 3, "at": "q = (1/9, 0, −1/5)", "equivalent_wavevectors": 2, "frequency_cm-1": 40, "speed_km_per_s": 5.2, "lifetime_ps": 12, "percent_of_heat": 4.1}, {"branch": 3, "at": "q = (1/9, 0, 0)", "equivalent_wavevectors": 2, "frequency_cm-1": 41, "speed_km_per_s": 5.0, "lifetime_ps": 12, "percent_of_heat": 3.8}, {"branch": 3, "at": "q = (0, 1/7, 0)", "equivalent_wavevectors": 2, "frequency_cm-1": 43, "speed_km_per_s": 5.0, "lifetime_ps": 9.9, "percent_of_heat": 3.5}, {"branch": 3, "at": "q = (1/9, 1/7, −1/5)", "equivalent_wavevectors": 4, "frequency_cm-1": 62, "speed_km_per_s": 5.0, "lifetime_ps": 5.4, "percent_of_heat": 3.1}, {"branch": 3, "at": "q = (1/9, 1/7, 0)", "equivalent_wavevectors": 4, "frequency_cm-1": 63, "speed_km_per_s": 5.0, "lifetime_ps": 4.0, "percent_of_heat": 2.3}, {"branch": 3, "at": "q = (0, 0, 1/5)", "equivalent_wavevectors": 2, "frequency_cm-1": 45, "speed_km_per_s": 5.1, "lifetime_ps": 6.6, "percent_of_heat": 2.2}, {"branch": 2, "at": "q = (1/9, 0, −1/5)", "equivalent_wavevectors": 2, "frequency_cm-1": 25, "speed_km_per_s": 3.2, "lifetime_ps": 18, "percent_of_heat": 2.2}, {"branch": 1, "at": "q = (1/9, 0, −1/5)", "equivalent_wavevectors": 2, "frequency_cm-1": 20, "speed_km_per_s": 2.9, "lifetime_ps": 21, "percent_of_heat": 2.1}], "heat_capacity_weighted_anharmonic_linewidth_percent_of_frequency": 5.9, "cubic_forces_at_classical_thermal_displacements_percent_of_harmonic": 22, "four_phonon_percent_of_heat_carrying_phonons_scattering": 16, "tunnelling_percent_of_conductivity": 28}, "structure": {"cell": {"a": 5.689, "b": 5.939, "c": 9.909, "beta": 124.52}, "sites": [["Ca", "2a", 0, 0, 0], ["La", "4e", 0.266, 0.0572, 0.7491], ["Pt", "2d", 0.5, 0, 0.5], ["O", "4e", 0.1575, 0.0417, 0.2663], ["O", "4e", 0.2646, 0.6872, 0.0532], ["O", "4e", 0.3801, 0.2154, 0.0605]], "relaxed_in": "r²SCAN", "starting_structure": "a calculated one from the Alexandria database"}, "ground_state": {"method": "r²SCAN", "program": "dft", "energy_above_hull_meV_per_atom": 0, "magnetic_order": "none"}, "notes_on_the_results": {"notes": ["The conductivity would be 16% higher without four-phonon scattering, and unchanged in the relaxation-time approximation.", "Our own correction for the longest sound waves, which phono3py's mesh samples poorly, gives 13% of the conductivity.", "The grains' walls are taken to scatter every phonon. The conductivity in grains includes 0.51 W/(m K) of tunnelling, which was calculated again with the walls' scattering added to the modes' widths. The values by axis within one grain include tunnelling.", "Tunnelling isn't calculated again for the mean values without four-phonon scattering and with one isotope of each element, but is held at 0.51 W/(m K).", "By the fitted force constants, the lowest optical mode at Γ is 73 cm⁻¹, with 70% of its kinetic energy on La, 18% on Pt and 10% on O; and the lowest mode of the waves that double the cell, at q = (0, 0, 1/2), is 48 cm⁻¹, moving the atoms mostly along a, with 53% of its kinetic energy on La, 26% on Pt and 15% on O. A mode can be low because its atoms are heavy, so these shares needn't show which atom is held most loosely.", "At 600 K its phonons are strongly damped. Heat then also shifts their frequencies, which is left out, and can change the value by a third or more.", "A separate calculation of its harmonic spectrum, by frozen waves, found no imaginary mode at its own wavevectors."]}, "run_times": {"this_property": ["Drawing of randomly displaced supercells: 2 s on 4 vCPUs (AMD EPYC).", "r²SCAN single point, 72 runs: from 9 s (80 atoms, 3 k-points) to 43 s (100 atoms, 2×2×2 k-mesh) on 16 vCPUs, summing to 21 min.", "r²SCAN single point, 2 runs (60 atoms, 4 k-points): 26 to 27 s each on 4 vCPUs (AMD EPYC).", "r²SCAN DFPT permittivity and Born charges with their ground state (20 atoms, 60 k-points, further k-points of its own for the field's response): 20 s on 16 vCPUs (AMD EPYC).", "phono3py and FourPhonon, phonon Boltzmann transport with three-phonon scattering and randomly sampled four-phonon processes, after a fit of force constants to given forces (20 atoms, 315 three-phonon q-points): 7.1 min on 16 vCPUs (AMD EPYC).", "Together these used 7.7 vCPU-hours."]}}